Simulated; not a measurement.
{"formula": "CuSbTe", "space_group": "P2_13", "property": "relaxed structure and formation energy", "method": {"name": "r²SCAN", "program": "dft", "known_error": "On compounds other than oxides and halides in our tests, it missed measured formation enthalpies by 0.06 eV per atom and volumes by 1.6% on average. Its competing phases and elements may have used any of our builds. Put on one zero, their energies agreed within 0.13 meV per atom in nine of ten, but about one magnetic run in fifty ended in another state."}, "notes": ["A learned potential took the relaxation's first steps, and DFT finished it. No distortion of lower symmetry was looked for, except any that an order of spins or orbitals brings, so the crystal may be unstable against one.", "The values with spin–orbit coupling rest on a further run, with no atom moved. All the others leave it out.", "The hull is built from a list of measured and predicted phases of these elements, in the same method. Most of those were relaxed by a learned potential and then loosely by DFT, which in a few left the potential's cell as it was.", "In our tests the cohesive energies of 22 transition metals missed by 0.4 eV per atom on average, and a compound carries its elements' errors in proportion.", "The states at the Fermi level are averaged over about 0.1 eV.", "The formation energy is relative to fcc Cu, rhombohedral Sb and trigonal Te."], "structure": {"cell": {"a": 6.55}, "sites": [["Cu", "4a", 0.002, 0.002, 0.002], ["Sb", "4a", 0.6279, 0.6279, 0.6279], ["Te", "4a", 0.3751, 0.3751, 0.3751]], "relaxed_in": "r²SCAN", "before_relaxation": {"source": "a calculated one from the Alexandria database", "space_group": "P2_13", "cell": {"a": 6.576}, "sites": [["Cu", "4a", 0.0004, 0.0004, 0.0004], ["Sb", "4a", 0.6292, 0.6292, 0.6292], ["Te", "4a", 0.3734, 0.3734, 0.3734]]}}, "values": {"formation_energy_eV_per_atom": 0.03, "energy_above_hull_meV_per_atom": 110, "cohesive_energy_eV_per_atom": 2.87, "band_gap_eV": 0.0, "states_at_fermi_level_per_eV_per_atom": 0.51, "unenhanced_sommerfeld_coefficient_mJ_per_K2_per_mol_of_atoms": 1.21, "density_g_per_cm3": 7.4, "volume_Å3_per_atom": 23.42, "magnetic_order": "none", "formation_energy_with_spin_orbit_eV_per_atom": 0.032, "band_gap_with_spin_orbit_eV": 0.0, "states_at_fermi_level_with_spin_orbit_per_eV_per_atom": 0.51, "dimensions_of_bonding": 3, "is_polar": false, "nearest_neighbours_Å": {"Cu–Sb": 2.7, "Cu–Te": 2.73}, "neighbours": {"Cu": "3 Sb at 2.70 Å and 3 Te at 2.73 Å", "Sb": "3 Cu at 2.70 Å and 1 Te at 2.87 Å [6 more Te at 3.64 to 3.67 Å]", "Te": "3 Cu at 2.73 Å and 1 Sb at 2.87 Å"}, "lowest_mixture_of_other_formulas": [{"formula": "Cu7Te4", "space_group": "P-3m1", "share_of_atoms": 0.524, "formation_energy_eV_per_atom": -0.081, "structure_is_from": "OQMD"}, {"formula": "Sb8Te9", "space_group": "R-3m", "share_of_atoms": 0.27, "formation_energy_eV_per_atom": -0.113}, {"formula": "Sb", "share_of_atoms": 0.206}], "energy_above_that_mixture_meV_per_atom": 102}, "notes_on_the_results": {"notes": ["Through its 3 Te, Cu shares corners with 6 Cu (Cu–Te–Cu 117°). That count leaves out Sb.", "The crystal lies 110 meV per atom above another structure of this formula, one built by analogy with a form of CuAsTe, in space group Pnma. That structure has a formation energy of −0.081 eV per atom and 28.4 Å³ per atom, and is listed with 12 atoms in its primitive cell. On its own mesh of k-points, that structure's gap is zero in r²SCAN.", "No lower state came from starting with parallel or opposed spins."]}, "run_times": {"relaxation_and_ground_state": ["The learned potential PET-MAD, first guess at the structure, which DFT may not use (12 atoms): 11 s on 4 vCPUs (AMD EPYC).", "r²SCAN single point, 7 runs (12 atoms): from 6 s (128 k-points, light settings) to 38 s (432 k-points) on 4 vCPUs, summing to 1.7 min.", "r²SCAN single point, 5 runs (spin-polarised, light settings): from 15 s (12 atoms, 108 k-points) to 63 s (24 atoms, 64 k-points) on 16 vCPUs, summing to 2.9 min.", "r²SCAN relaxation (12 atoms, 128 k-points, 5 steps): 14 s on 4 vCPUs (AMD EPYC).", "r²SCAN single point with band energies (12 atoms, 250 k-points, bands at 58 k-points): 15 s on 16 vCPUs (Intel Xeon).", "r²SCAN single point with density of states (12 atoms, 5×5×5 k-mesh, 10×10×10 k-mesh for the density of states): 12 s on 16 vCPUs (AMD EPYC).", "r²SCAN+SOC single point with density of states (12 atoms, 5×5×5 k-mesh, 10×10×10 k-mesh for the density of states): 36 s on 16 vCPUs (Intel Xeon).", "Together these used 71 vCPU-minutes."]}}